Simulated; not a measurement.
{"formula": "Ti3MnIr2", "space_group": "P4/mmm", "property": "Mössbauer parameters", "of": {"nucleus": "193Ir"}, "method": {"name": "r²SCAN", "program": "dft", "known_error": "These runs use's own PAW data, which differ from the ground state's."}, "notes": ["Spin–orbit coupling is left out, which can move the gradients at and beside Ir. In our tests it moved some heavy elements' by next to nothing, and Bi's in Bi₂Se₃ by over half."], "structure": {"cell": {"a": 3.049, "c": 9.163}, "sites": [["Ti", "1a", 0, 0, 0], ["Ti", "2g", 0, 0, 0.347], ["Mn", "1d", 0.5, 0.5, 0.5], ["Ir", "2h", 0.5, 0.5, 0.1695]], "relaxed_in": "r²SCAN", "starting_structure": "a calculated one from the Alexandria database"}, "values": {"sites": {"Ir": {"isomer_shift_mm_per_s": 1.34, "quadrupole_splitting_mm_per_s": -1.07, "Vzz_1e21_V_per_m2": -6.96, "asymmetry": 0, "Vzz_axis": "along c"}}}, "ground_state": {"method": "r²SCAN", "program": "dft", "energy_above_hull_meV_per_atom": 48, "magnetic_order": "none"}, "notes_on_the_results": {"notes": ["The parameters are for atoms at rest. Velocities are for the γ ray of 73 keV. The splitting has the sign of eQVzz, for the ground level's tabulated quadrupole moment Q of +751 mb (Stone, IAEA, INDC(NDS)-0833, 2021).", "By Löwdin's projections in the DFT code, Ir's d orbitals hold 8.01 electrons, and dxy + dx²−y² − (dxz + dyz)/2 − dz² is +0.03, with z along the axis of Vzz. These counts move charge from anions to cations, so they compare only between sites with like neighbours, and to about 0.03 electron. A positive imbalance makes Vzz more positive, but uneven p orbitals, which aren't counted, often outweigh it.", "The isomer shift is against Ir metal, from the density at the nucleus by a straight line that is fitted to the measured shifts of 7 sites. So few sites make the known error itself unsure, and five of them are complex ions, which we calculated in salts of our own choice."]}, "run_times": {"this_property": ["r²SCAN single point with electric field gradients (6 atoms, 4,704 k-points): 35 s on 4 vCPUs (Intel Xeon).", "r²SCAN single point with electric field gradients on a coarser k-mesh as a check (6 atoms, 2,250 k-points): 24 s on 4 vCPUs (Intel Xeon).", "r²SCAN single point (6 atoms, 1,014 k-points): 16 s on 4 vCPUs (AMD EPYC).", "Together these used 5.0 vCPU-minutes."]}}